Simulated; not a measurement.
{"formula": "PtSnSb", "space_group": "P2/m", "property": "Mössbauer parameters", "of": {"nucleus": "121Sb"}, "method": {"name": "r²SCAN", "program": "dft", "known_error": "In our tests its isomer shifts missed 16 measured ones by 0.5 mm/s on average, and its quadrupole couplings missed 83 measured ones of various elements, three of them Sb's, by 10% in the median."}, "notes": ["The parameters are for atoms at rest. Velocities are for the γ ray of 37.13 keV. The coupling is eQVzz, for the ground level's tabulated quadrupole moment Q of −543 mb (Stone, IAEA, INDC(NDS)-0833, 2021).", "The isomer shift is against InSb, from the density at the nucleus by a straight line that is fitted to the measured shifts of 16 sites. In our tests that line put InSb itself at +0.47 mm/s, and not at zero. How well it ranks similar crystals hasn't been tested.", "Spin–orbit coupling is left out, which can move the gradients at and beside Pt, Sn and Sb. In our tests it moved some heavy elements' by next to nothing, and Bi's in Bi₂Se₃ by over half."], "values": {"sites": {"Sb": {"isomer_shift_mm_per_s": -0.25, "quadrupole_coupling_mm_per_s": -4.1, "Vzz_1e21_V_per_m2": 9.36, "asymmetry": 0.36, "Vzz_axis": "towards a neighbouring Sb"}}}, "structure": {"cell": {"a": 5.43, "b": 3.938, "c": 6.654, "beta": 91.63}, "sites": [["Pt", "1a", 0, 0, 0], ["Pt", "1h", 0.5, 0.5, 0.5], ["Sn", "2m", 0.2091, 0, 0.6381], ["Sb", "2n", 0.2947, 0.5, 0.1335]], "relaxed_in": "r²SCAN", "starting_structure": "a calculated one from the Materials Project"}, "ground_state": {"method": "r²SCAN", "program": "dft", "energy_above_hull_meV_per_atom": 22, "magnetic_order": "none"}, "notes_on_the_results": {"notes": ["By Löwdin's projections, Sb's valence shell holds 1.70 s and 3.24 p electrons, of which the p orbital along the axis of Vzz holds 1.00 electrons, and the two across it 1.12 each on average. These counts move charge from anions to cations, so they compare only between sites with like neighbours, and to about 0.03 electron. In our tests an imbalance of under 0.2 electron followed the gradient poorly. In a few test crystals an s electron was worth about −19 mm/s of shift, and a p electron +1.", "The remaining notes are on the crystal's structure and ground state.", "The crystal lies 22 meV per atom above another structure of this formula, one from Alexandria in space group P2_1/c."]}, "run_times": {"this_property": ["r²SCAN single point with electric field gradients, 2 runs (6 atoms): 16 s (1,280 k-points) and 39 s (2,772 k-points) on 16 vCPUs.", "r²SCAN single point (6 atoms, 630 k-points): 52 s on 4 vCPUs (Intel Xeon).", "Together these used 18 vCPU-minutes."]}}